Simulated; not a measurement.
{"material": "amorphous Ge₂₀Te₅₈S₂₂", "nominal_atomic_percent": {"Ge": 20.0, "S": 22.0, "Te": 58.0}, "how_its_cells_were_made": "A learned potential (a NEP) cooled 6 melts of about 100 atoms (starting temperature 1200 K) at 0.7 K/ps, under 0.3 GPa, and another, PET-MAD, annealed them. VASP, in r²SCAN+rVV10 without spin, then relaxed each glass's atoms and volume at 0 K. The melts were cooled under a load, which was chosen to bring six trial glasses near their measured densities. So fast a quench leaves more disorder than a real glass has, and the composition may really crystallise or unmix.", "cell": "Number 1 of 6. One cell's values scatter about the glass's.", "atoms_in_the_cell": {"Ge": 20, "S": 22, "Te": 58}, "structure": {"method": "A learned potential's quench, last relaxed in r²SCAN+rVV10 by our DFT code.", "cubic_cell_side_angstrom": 14.9, "positions_angstrom": {"Ge": [[0.94, 6.28, 14.75], [11.01, 4.22, 11.08], [7.12, 4.16, 10.97], [14.42, 6.35, 12.15], [8.74, 0.19, 1.28], [5.28, 9.96, 0.62], [3.1, 1.61, 7.6], [3.7, 14.35, 10.34], [13.81, 5.05, 9.03], [6.44, 8.87, 7.88], [8.41, 11.39, 9.2], [13.72, 11.99, 10.58], [1.19, 1.14, 1.52], [8.59, 2.09, 13.39], [9.07, 13.31, 4.26], [2.41, 0.39, 13.38], [2.14, 11.23, 10.78], [14.37, 9.72, 8.92], [4.47, 12.38, 13.12], [9.37, 10.22, 6.04]], "S": [[10.19, 10.54, 8.11], [6.08, 11.91, 14.57], [0.14, 4.63, 13.43], [0.48, 7.99, 13.34], [2.69, 13.2, 14.16], [7.9, 2.05, 11.25], [7.9, 11.85, 5.47], [1.98, 0.58, 11.21], [8.35, 14.84, 13.98], [0.52, 12.14, 12.02], [14.31, 11.96, 8.43], [0.38, 6.39, 10.08], [4.75, 0.8, 8.93], [12.91, 9.9, 10.67], [8.27, 13.07, 2.15], [6.47, 11.09, 8.12], [0.45, 0.92, 14.31], [3.81, 10.5, 12.09], [1.6, 9.37, 9.74], [5.39, 13.87, 11.73], [2.95, 12.61, 9.19], [3.22, 10.49, 1.38]], "Te": [[0.8, 0.35, 7.63], [4.1, 1.57, 5.15], [7.36, 7.9, 10.15], [2.2, 4.93, 3.23], [10.72, 3.69, 2.44], [11.47, 2.18, 7.86], [11.6, 12.91, 4.66], [4.3, 1.99, 14.13], [11.29, 0.72, 1.71], [0.1, 3.38, 2.33], [4.53, 3.88, 11.36], [7.35, 3.79, 0.01], [5.32, 5.58, 5.55], [11.18, 2.65, 13.4], [0.1, 2.02, 5.58], [0.08, 7.04, 2.21], [10.17, 11.21, 0.09], [14.13, 12.23, 1.21], [2.75, 12.29, 5.11], [0.97, 8.6, 5.45], [10.91, 4.82, 6.61], [12.42, 9.78, 14.25], [4.27, 12.29, 2.82], [11.21, 14.03, 8.6], [3.81, 1.0, 1.79], [3.5, 5.96, 0.21], [4.29, 8.38, 4.37], [0.4, 11.01, 4.21], [11.21, 10.22, 4.24], [14.72, 14.33, 2.96], [8.08, 7.98, 6.0], [12.8, 5.78, 4.82], [6.44, 7.95, 14.14], [5.38, 14.04, 5.39], [8.56, 14.0, 9.27], [12.34, 7.86, 1.39], [6.45, 3.33, 6.85], [6.46, 5.44, 3.01], [13.44, 3.01, 10.55], [12.09, 13.57, 14.73], [13.6, 8.08, 6.97], [8.28, 0.64, 5.31], [7.88, 4.98, 8.61], [11.83, 6.62, 12.19], [11.52, 6.42, 8.93], [10.92, 1.58, 5.2], [3.95, 6.39, 12.36], [6.63, 9.79, 2.88], [11.41, 5.09, 0.01], [7.15, 1.98, 2.26], [8.03, 10.25, 11.48], [8.61, 8.79, 0.85], [12.26, 14.04, 11.18], [0.37, 4.7, 6.69], [2.53, 4.02, 8.45], [3.92, 8.81, 7.06], [9.16, 5.79, 3.41], [8.36, 5.67, 12.65]]}}, "density": {"method": "The volume that VASP's r²SCAN+rVV10 gave after the learned potential's quench.", "known_error": "It was about 4% under the measured density in 32 chalcogenide glasses and films.", "g_per_cm3": 4.8}, "thermal_conductivity": {"method": "Calculated by the harmonic theory of Allen and Feldman, in r²SCAN+rVV10 without spin, by our plane-wave PAW DFT code. That relaxed the cell's atoms again at its volume, to 0.003 eV/Å, and found its force constants by perturbation theory, at 300 eV and Γ. They were interpolated to 4×4×4 wavevectors. The long-ranged forces of the Born charges are left out in this cell, where the filled and empty levels at that k-point, which may be a defect's, lie within 0.5 eV, and the levels there are smeared by 0.05 eV. A mode's diffusivity sums its couplings to the others by the heat flux, and we gave that sum's delta function a Gaussian's standard deviation of 0.34 meV, which is four spacings of the lower half of the modes. The modes have Bose–Einstein statistics, and the structure is frozen at every temperature. Anharmonicity, the long free paths of sound waves, any electrons' heat and a film's interfaces are left out.", "known_error": "It usually reads low, and it failed its check on changes. For about 35 chalcogenide glasses and films at room temperature, it gave a median of about 0.75 of the measured value, and 0.6 to 1.15 for eight in ten. Most bulk selenides read about 0.7, as did Ge₂Sb₂Te₅, the best-measured film, while one laboratory's films and two Te-rich glasses mostly read high. It followed the changes among bulk Ge–Ga–Se glasses, but among like tellurides it did worse than assuming none. Other temperatures are unchecked, and many such glasses soften or crystallise below 600 K.", "at_300_k_w_per_m_k": 0.123, "along_x_y_and_z_at_300_k_w_per_m_k": [0.103, 0.126, 0.141], "by_temperature_w_per_m_k": {"100 K": 0.115, "150 K": 0.12, "200 K": 0.122, "250 K": 0.123, "300 K": 0.123, "400 K": 0.124, "500 K": 0.124, "600 K": 0.124}}, "run_times": ["r²SCAN+rVV10 relaxation, perturbation theory and Allen–Feldman sums in our DFT code (100 atoms): 876 s on 16 vCPUs (AMD EPYC)."]}